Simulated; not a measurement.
{"film": "Ir", "face": "Ir(111)", "precursor": "IrH(CO)4", "co_reactants": ["H2"], "about": "A calculated cycle of thermal atomic layer deposition (ALD), in growth on one face of the film itself, so it says nothing of nucleation on another material. Its values are calculated, and use a measurement only where they say so. The precursor and the process may never have been tried, and volatility wasn't calculated. * marks an adsorbed species, (g) a gas and (s) a solid. Formulas show which atoms are joined, and no multiple bonds.", "caveat": "In rev-vdW-DF2's tests of this slab with Cl, CO and an adatom, a finer k-mesh than the energies' moved an energy of adsorption by up to 0.02 eV (1.0%), a wider cell (where the site was the same) by 0.05 eV (2.3%), and more held layers by 0.06 eV (2.9%), where the percentages are of those energies' mean size.", "series": ["Thermal ALD on Ir(111) with H2, in which the metal's precursor changes", "Thermal ALD on Ir(111) from IrH(CO)4, in which the co-reactant changes", "Thermal ALD from IrH(CO)4 and H2, in which the film or its face changes"], "conditions": "IrH(CO)4 at 10 Pa for 2 s, then H2 at 100 Pa for 10 s, each followed by 5 s in vacuum.", "method": {"slab": "The slab was cut from the crystal at rev-vdW-DF2's lattice (a = 3.859 Å), and is 11.1 Å thick, with its lowest 67% of atoms held.", "dft": "Plane-wave PAW DFT in our DFT code. Each adsorbed fragment and each step was calculated alone on a slab about 11 to 14 Å wide. Learned potentials proposed poses and paths, and rev-vdW-DF2 gave the structures and the adsorbates' harmonic vibrations. r²SCAN+rVV10, optB88-vdW and RPBE are single points on those. optB88-vdW is close kin to rev-vdW-DF2, so their agreement shows little. RPBE has no dispersion, and can leave a molecule unbound on those structures, which acts as a false barrier to its landing, so its kinetics means little for bulky precursors.", "network": "The steps were listed by rule: the loss of each ligand, the scissions of small fragments, chosen transfers of H and of ligands, and the ways to volatile products. A step outside that list may be faster. A metal complex or silane that any of our cycles doses is taken only in the pose in which it lands, even where a step makes it on the face. Some have a form that is lower by 0.2 to about 2 eV, so such a step can be far too slow. No step here joins C* to C2*, which can matter. ", "rates": "Harmonic transition-state theory, on the adsorbates' own modes less a saddle's lowest, with those under 50 cm⁻¹ raised to that, and ideal gases with their full entropy. There's no tunnelling, and equivalent paths count once. Diffusion and a molecule's landing in its adsorbed state are assumed to have no barrier. An atom joins or leaves a solid, with no barrier, as a bare adatom. On a flat face a lone one usually lies well above the solid, so the last ligand may leave more easily at a real step or island. A metal atom can also do so with one of the face's O, as at a kink, and in a further run with one halogen. Either can give etching, which may or may not be real. Where DFT's layers of a compound film's own elements, or of Al or Zn, gather into islands, atoms also pass straight between those and the solids, which can speed etching as well as growth, though a step's values are a lone adatom's. Other atoms first have to leave theirs.", "simulation": "Our own mean-field rate equations, with 15 sites a nm² and nothing fitted to measurements, ran from the clean face for up to 100 cycles. Residues can go on building up for thousands, so even a growth that isn't marked as still changing may later fall, or stop. By-products never return, one with a metal, Si or B but no C or H leaves no faster than its vapour pressure in that functional allows (where it isn't also a reactant, and the calculated solids and 100 Pa of O2 can make it up; RPBE's is often many powers of ten above the others', and can give false etching), and the face keeps its structure. In a cycle, residues stay on top and block the face, and a solid that their chemical potentials favour is only noted. The precursor was also run by itself, on the steps that all its cycles on this face share, and once more with its metal's carbides, nitrides, oxides and phosphides free to grow and one atomic layer of the film within reach. Any carbon of its own can also become graphite, with no barrier, in a third such run, and in no other. In those three its own O, and its N except on a nitride, are crowded as its other fragments are. No other solid has a surface of its own, so the model can miss the growth of an oxide that ends a real window. The cycles ended sooner only where they repeated exactly, or were very slow to integrate. Any others are marked as still changing if their deposit varied by over 5% plus 0.005 atoms a nm² in the last 30, unless they swing. A swing's mean can depend on the time steps. Bare foreign adatoms that are under 1e-20 a site name no solid, unless the face also holds islands of them, or bare carbon chains.", "crowding": "A fragment's binding weakens as in DFT's layers of it, or of one with the same two or more atoms other than H, and steeply beyond the densest, which a small cell can make too sharp for a large ligand. Any other, and NH3, is raised by the layer's spreading pressure times its van der Waals footprint, and if it's volatile by at most its binding. Any attraction in DFT's layers is left out, unless single atoms gather into islands. A gas with a calculated vapour pressure counts as volatile above 1e-4 Pa, a sharp switch that can itself start or stop the growth. Only this cycle's own layers lend their curves, so another cycle on this face may crowd the same fragment differently. A molecule that may lie on top of the layer takes almost no room, so one that evaporates slowly can pile up past a layer. A metal complex's saddle is raised as its reactants are, and any other by the mean of its two sides. There are no hydrogen bonds between unlike species, so NH3 and H2O are hindered too much. In 5678 of our rev-vdW-DF2 calculations of a fragment or a saddle in a layer of another, made after this rule was chosen, the mean rise was 0.52 eV, and 0.80 eV by this rule, whose mean error was 0.50 eV (77% of the rises' mean size). 40% of those layers were of O, CO, Cl or F, and 75% on pure metals. A full layer can jam, since a step's products need their whole size in it, which can give a false lack of growth. Growth can be very sensitive to those sizes: making one residue 7% smaller cut one cycle's a hundredfold, and giving fragments that differ only in H their own sizes, in place of one, moved some onsets by over 200 K, in several functionals alike. The model also assumes that H crowds only H, that bare metal atoms crowd only each other, that a co-reactant's own O, N, halogen, Si, B, Al or Zn species crowd only each other (but for O beside a halide or oxide precursor), and that all the rest crowd each other. In DFT's layers those groups do crowd each other. The assumption stands in for a real layer's defects and for reactions on top of it, so the groups' amounts can add up to more than a real face holds. One further run has a single group."}, "checks_against_measurements": ["This model missed our pass mark against published processes (70% of each outcome right, and temperatures within 50 K, better than guessing their median and 75% in order). So did an earlier version, whose cases guided its changes. It ran at its own doses, on flat faces, and is fitted to no case, but wasn't built blind to any. Growth counted, self-limited or not, at any temperature that the paper tried, unless one foreign solid stayed favoured. The figures are rev-vdW-DF2's. Its new cases are too few for a pass. Of 6 processes that grew the metal, it grew it in 3, but all of those are just old cases with one more dose. In 6 that grew an oxide or a nitride, it grew no metal, but nothing else either. For 7 precursors, its temperatures of decomposition were a mean 219 K from the published ones (42% of the absolute temperature; +162 K with its sign), or 120 K (23%; +40 K) if their carbon can become graphite, against 85 K for guessing their median. Many of the published ones are only upper bounds, and one is disputed. On the old cases, which are no test of the changes, it grew the metal in 19 of the 24 that did (RPBE in 4, and rev-vdW-DF2 in 2 if every adsorbate crowds every other), and wrongly in 3 of the 11 that didn't. It was off by 78 K (16%; +58 K) in 18 lowest reported temperatures of growth, against 47 K for guessing, and by 267 K (50%; +255 K) in 8 of decomposition, or 126 K (24%; +37 K) with graphite, against 86 K. Temperatures outside 50 to 650 °C count as those ends, and without graphite 9 of the 15 precursors didn't decompose below 650 °C. Most of the processes that grew the metal burn the ligands of Ru, Rh or Ir, and none confirms the model's growth from a chloride, or of a silicide or an aluminide.", "Against the tabulated enthalpies of 26 whole reactions of 12 precursors (halides, carbonyls and RuO₄), for each molecule of precursor, the mean absolute error was 1.57 eV (47% of the mean size) in rev-vdW-DF2, 1.59 (47%) in r²SCAN+rVV10, 1.94 (57%) in optB88-vdW and 1.76 (52%) in RPBE. Every one was too far uphill in every method, so the methods' spread doesn't show this error. VASP repeated three of them in all but RPBE, and was a further 0.05 to 0.36 eV uphill (2% to 13% of the error). In rev-vdW-DF2, 93 differences between them of over 0.3 eV (5.1 on average) were 15% off, and 95% had the right sign. So rev-vdW-DF2 missed our pass mark (0.5 eV and 15%). For 3 that burn two precursors' ligands, the mean absolute error was 5.53 eV (8.9% of the mean size) in rev-vdW-DF2, 4.46 (7.1%) in r²SCAN+rVV10, 5.67 (9.1%) in optB88-vdW and 4.88 (7.8%) in RPBE. So rev-vdW-DF2 missed our pass mark (the same).", "Against 15 barriers of small molecules on Ru, Rh, Ir and NiAl, derived from measurements (three are those of functionals that match molecular beams, one of them RPBE), the mean absolute error was 0.41 eV (46% of the mean size) in rev-vdW-DF2, 0.50 (55%) in r²SCAN+rVV10, 0.35 (39%) in optB88-vdW and 0.16 (18%) in RPBE. On average rev-vdW-DF2 put the 7 from the gas 0.56 eV (77%) too low, the 5 splittings on the surface 0.29 eV (31%) too low and the 3 recombinations 0.28 eV (22%) too high. In rev-vdW-DF2, 29 differences between them of over 0.2 eV (0.87 on average) were 58% off, and 86% had the right sign. So rev-vdW-DF2 missed our pass mark (0.2 eV and 25%, with differences under 50% off and 85% right in sign). RPBE met it. Trends between faces are barely tested. No measured case had a halogen, a precursor or a large ligand, or was on Mo or a silicide.", "Against 9 binding energies of H, O and small molecules on Ru, Rh and Ir, derived from measurements, the mean absolute error was 0.33 eV (29% of the mean size) in rev-vdW-DF2, 0.49 (43%) in r²SCAN+rVV10, 0.33 (29%) in optB88-vdW and 0.29 (25%) in RPBE. In rev-vdW-DF2, all of them were too strong. RPBE's error is mostly that of NH₃ and two alkanes, which it binds too weakly or not at all. In rev-vdW-DF2, 7 differences between them of over 0.2 eV (0.61 on average) were 25% off, and 100% had the right sign. So rev-vdW-DF2 missed our pass mark (0.2 eV and 25%, with differences under 50% off and 85% right in sign). Trends between faces are barely tested. No measured case had a halogen, a precursor or a large ligand, or was on Mo or a compound."], "this_network": {"fragments": 42, "steps": {"with a saddle": 64, "with no saddle on their lowest proposed path": 2, "with an estimated top": 2, "dropped, since a fragment of theirs falls apart by itself": 1}, "layers": 10}, "how_steps_are_given": "Each functional's list is the reaction energy and the barrier (electronic, in eV), and log10 of the rate constant per second at 200, 300 and 400 °C. All are for the bare face, and count from reactants that lie apart, so crowding changes them. A rate is the constant times each reactant's coverage, and a landing's is for one site at its dose's pressure. The bonds and the prefactor are rev-vdW-DF2's, and the prefactor goes with the electronic barrier at 300 °C. The lists of fastest steps rank only scissions, chosen transfers and desorption, and not additions or most other reverse steps, which may be faster.", "cycle": {"simulation": "rev-vdW-DF2's at 75 °C", "outcome": "unlimited growth", "its last cycle's balance for each Ir atom, to two figures, without traces but with side reactions, which an endless supply of gas can make huge": "IrH(CO)4(g) → Ir(s) + 4 CO(g) + 0.5 H2(g)", "route": "One closed route along that cycle's net flows, for one unit of Ir. Others run beside it, so its net reaction needn't be the balance. On balance this route takes up no H2.", "net": {"reaction": "IrH(CO)4(g) → Ir(s) + 4 CO(g) + 1/2 H2(g)", "electronic energy, and free energy at 200, 300 and 400 °C with each gas at 1 bar, in eV": {"rev-vdW-DF2": [2.59, 0.12, -0.35, -0.81], "r²SCAN+rVV10": [2.79, 0.32, -0.15, -0.61], "optB88-vdW": [2.49, 0.02, -0.45, -0.91], "RPBE": [2.6, 0.12, -0.34, -0.81]}, "agreement": "The functionals agree on the sign at 300 °C, where they differ by up to 0.30 eV, or 93% of its mean size.", "by_other_methods": {"about": "Enthalpy at 298 K, partly from measurement. The gases and the solid's free atoms are in each method, in Gaussians, with rev-vdW-DF2's vibrations. The atoms condense by their elements' measured enthalpies of sublimation (CRC Handbook, 2000), and a compound forms from its elements in rev-vdW-DF2. It has no spin–orbit coupling, whose lowering of a heavy atom would put deposition further downhill. No rate or simulation uses it. Against the tabulated enthalpies of 12 reductions of gaseous halides and oxides by H₂, the mean absolute error was 0.46 eV (20% of the mean size) in ωB97M-V, 0.55 (23%) in ωB97M(2) and 0.35 (15%) in CCSD(T). So ωB97M-V missed our pass mark (0.5 eV and 15%). On the 26 reactions by which the slabs' methods were checked, the mean absolute error was 0.72 eV (21% of the mean size) in ωB97M-V, 0.85 (25%) in ωB97M(2) and 0.32 (9.4%) in CCSD(T). On the 3 that burn ligands, the mean absolute error was 1.68 eV (2.7% of the mean size) in ωB97M-V, 1.68 (2.7%) in ωB97M(2) and 0.32 (2.1%) in CCSD(T) (on the 1 that gave a value). No scored case had Rh or Ir.", "enthalpy_at_25_°C_eV": {"CCSD(T)": 1.64, "ωB97M-V": 1.5, "ωB97M(2)": 2.29}}}, "doses": [{"dose": "IrH(CO)4", "sum": "IrH(CO)4(g) → Ir(s) + 4 CO(g) + 1/2 H2(g)", "steps": [{"step": "IrH(CO)4(g) → IrH(CO)2* + 2 CO*", "note": "No minimum was found for IrH(CO)4*, whose pieces stand for it.", "rev-vdW-DF2": [-4.91, 0.0, 3.7, 3.6, 3.6], "r²SCAN+rVV10": [-5.63, 0.0, 3.7, 3.6, 3.6], "optB88-vdW": [-4.89, 0.0, 3.7, 3.6, 3.6], "RPBE": [-3.58, 0.0, 3.7, 3.6, 3.6]}, {"step": "IrH(CO)2* + CO* → IrH(CO)3*", "rev-vdW-DF2": [0.48, 0.5, 7.1, 8.0, 8.7], "r²SCAN+rVV10": [0.54, 0.56, 6.4, 7.5, 8.2], "optB88-vdW": [0.51, 0.51, 7.0, 8.0, 8.6], "RPBE": [0.57, 0.57, 6.4, 7.4, 8.2], "bonds_at_the_saddle": "Ir–C 2.43 Å", "log10_prefactor": 12.4}, {"step": "IrH(CO)3* → Ir(CO)3* + H*", "rev-vdW-DF2": [-0.15, 0.12, 12.3, 12.5, 12.7], "r²SCAN+rVV10": [-0.14, 0.14, 12.1, 12.3, 12.5], "optB88-vdW": [-0.17, 0.12, 12.3, 12.5, 12.6], "RPBE": [-0.15, 0.12, 12.3, 12.5, 12.7], "bonds_at_the_saddle": "Ir–H 2.63 Å", "log10_prefactor": 13.6}, {"step": "Ir(CO)3* → Ir(CO)2* + CO*", "rev-vdW-DF2": [-0.28, 0.08, 12.1, 12.2, 12.3], "r²SCAN+rVV10": [-0.33, 0.08, 12.0, 12.2, 12.3], "optB88-vdW": [-0.31, 0.05, 12.4, 12.5, 12.6], "RPBE": [-0.39, 0.05, 12.4, 12.5, 12.6], "bonds_at_the_saddle": "Ir–C 2.45 Å", "log10_prefactor": 12.9}, {"step": "Ir(CO)2* → Ir(CO)* + CO*", "rev-vdW-DF2": [-0.04, 0.29, 9.3, 9.8, 10.2], "r²SCAN+rVV10": [-0.11, 0.22, 10.0, 10.4, 10.7], "optB88-vdW": [-0.03, 0.3, 9.2, 9.7, 10.1], "RPBE": [0.04, 0.43, 7.8, 8.6, 9.2], "bonds_at_the_saddle": "Ir–C 2.98 Å", "log10_prefactor": 12.4}, {"step": "Ir(CO)* → Ir* + CO*", "rev-vdW-DF2": [0.11, 0.48, 7.4, 8.2, 8.8], "r²SCAN+rVV10": [0.08, 0.45, 7.6, 8.4, 9.0], "optB88-vdW": [0.12, 0.52, 6.9, 7.9, 8.5], "RPBE": [0.26, 0.73, 4.7, 6.0, 7.0], "bonds_at_the_saddle": "Ir–C 2.27 Å", "log10_prefactor": 12.4}, {"step": "CO* → CO(g)", "times": "4", "rev-vdW-DF2": [2.18, 2.18, -6.5, -2.7, 0.0], "r²SCAN+rVV10": [2.43, 2.43, -9.2, -4.8, -1.8], "optB88-vdW": [2.13, 2.13, -6.0, -2.3, 0.4], "RPBE": [1.8, 1.8, -2.5, 0.7, 2.9], "log10_prefactor": 16.5}, {"step": "2 H* → H2*", "times": "1/2", "rev-vdW-DF2": [0.96, 1.01, 4.0, 6.0, 7.3], "r²SCAN+rVV10": [1.18, 1.19, 2.2, 4.4, 6.0], "optB88-vdW": [0.88, 0.95, 4.7, 6.5, 7.8], "RPBE": [0.77, 0.93, 4.9, 6.7, 7.9], "bonds_at_the_saddle": "H–H 0.76 Å", "log10_prefactor": 14.9}, {"step": "H2* → H2(g)", "times": "1/2", "rev-vdW-DF2": [0.05, 0.05, 11.1, 11.0, 11.0], "r²SCAN+rVV10": [0.06, 0.06, 11.0, 10.9, 10.9], "optB88-vdW": [0.06, 0.06, 11.0, 10.9, 10.9], "RPBE": [-0.02, 0.0, 11.8, 11.6, 11.5], "log10_prefactor": 11.4}, {"step": "Ir* → Ir(s)", "reaction_energy_eV": {"rev-vdW-DF2": -1.83, "r²SCAN+rVV10": -1.93, "optB88-vdW": -1.73, "RPBE": -1.72}}]}]}, "competing_reactions": {"fastest_steps_of_each_reactant_and_ligand": {"H2*": [{"step": "H2* → H2(g)", "values": "as above"}, {"step": "H2* → 2 H*", "rev-vdW-DF2": [-0.96, 0.06, 10.7, 10.8, 10.9], "r²SCAN+rVV10": [-1.18, 0.0, 11.3, 11.3, 11.3], "optB88-vdW": [-0.88, 0.07, 10.6, 10.7, 10.8], "RPBE": [-0.77, 0.16, 9.6, 9.9, 10.1], "bonds_at_the_saddle": "H–H 0.76 Å", "log10_prefactor": 11.3}], "CO*": [{"step": "CO* → CO(g)", "values": "as above"}, {"step": "CO* → C* + O*", "rev-vdW-DF2": [1.25, 3.12, -20.5, -14.8, -10.8], "r²SCAN+rVV10": [1.18, 3.24, -21.8, -15.9, -11.8], "optB88-vdW": [1.36, 3.23, -21.7, -15.8, -11.7], "RPBE": [1.66, 3.49, -24.5, -18.1, -13.6], "bonds_at_the_saddle": "C–O 1.82 Å", "log10_prefactor": 12.6}]}, "the_precursor_alone": {"about": "One dose and purge of the precursor on the clean face at 400 °C, in rev-vdW-DF2's simulation.", "gases_given_off_less_taken_up_per_nm2": {"CO(g)": 460000, "IrH(CO)4(g)": -120000, "H2(g)": 58000}, "left_on_each_nm2": {}, "one_of_its_routes": "IrH(CO)4(g) → Ir(s) + 4 CO(g) + 1/2 H2(g)", "steps": [{"step": "IrH(CO)4(g) → IrH(CO)2* + 2 CO*", "values": "as above"}, {"step": "IrH(CO)2* → Ir(CO)2* + H*", "rev-vdW-DF2": [0.05, 0.18, 10.9, 11.2, 11.4], "r²SCAN+rVV10": [0.06, 0.18, 10.9, 11.1, 11.4], "optB88-vdW": [0.02, 0.2, 10.7, 11.0, 11.2], "RPBE": [0.03, 0.31, 9.5, 10.0, 10.4], "bonds_at_the_saddle": "Ir–H 2.36 Å", "log10_prefactor": 12.8}, {"step": "Ir(CO)2* → Ir(CO)* + CO*", "values": "as above"}, {"step": "Ir(CO)* → Ir* + CO*", "values": "as above"}, {"step": "CO* → CO(g)", "times": "4", "values": "as above"}, {"step": "2 H* → H2*", "times": "1/2", "values": "as above"}, {"step": "H2* → H2(g)", "times": "1/2", "values": "as above"}, {"step": "Ir* → Ir(s)", "values": "as above"}]}, "by_thermodynamics": {"about": "Each reactant's most favourable overall reaction by itself or with the film, whatever its rate, among the calculated solids and this network's gases, by rev-vdW-DF2's free energy at 300 °C.", "IrH(CO)4": {"reaction": "IrH(CO)4(g) → Ir(s) + 7/4 C(s) + 2 CO2(g) + 1/4 CH4(g)", "electronic energy, and free energy at 200, 300 and 400 °C with each gas at 1 bar, in eV": {"rev-vdW-DF2": [-2.73, -2.99, -3.06, -3.13], "r²SCAN+rVV10": [-2.81, -3.07, -3.14, -3.21], "optB88-vdW": [-2.6, -2.86, -2.94, -3.01], "RPBE": [-2.0, -2.26, -2.33, -2.4]}, "agreement": "The functionals agree on the sign at 300 °C, where they differ by up to 0.81 eV, or 28% of its mean size."}, "H2": "none"}, "decomposition_in_the_gas": {"method": "Single points in Gaussian bases in our DFT code, on PBE0-D3(BJ) structures, for the single steps that a search with the learned potential OrbMol-v2 found likeliest. Saddles have transition-state theory's rates, and bonds that break without one a ceiling, from rejoining at every collision. The rates are for 10 Pa of the vapour in 100 Pa of N2, and are forward ones alone, so less is lost where the products rejoin. Surfaces, chains and routes of several steps aren't counted, and can be far faster. Against 5 measured rates of silanes' and aluminium alkyls' eliminations at high pressure, the rates were off by a mean factor of 18.1 in ωB97M-V, 19.8 in PBE0-D3(BJ) and 86.0 in r²SCAN-D4. As free-energy barriers, in ωB97M-V, 8 differences between them of over 0.2 eV (0.68 on average) were 29% off, and 100% had the right sign. So ωB97M-V missed our pass mark (tenfold, with differences under 50% off and 85% right in sign). No transition metal's rate was checked, nor the slowing at low pressure. These rates aren't in the simulation.", "IrH(CO)4": {"fastest_at_400_°C": "IrH(CO)4 → IrH(CO)3 + CO", "log10 of a ceiling on the calculated channels' forward rate per second at 200, 300 and 400 °C": {"ωB97M-V": [4.3, 5.4, 6.0], "PBE0-D3(BJ)": [3.1, 4.5, 5.4], "r²SCAN-D4": [2.6, 4.2, 5.2], "ωB97M(2)": [3.8, 5.0, 5.8], "CCSD(T)": [4.7, 5.6, 6.1]}}, "H2": {"fastest_at_400_°C": "H2 → 2 H", "log10 of a ceiling on the calculated channels' forward rate per second at 200, 300 and 400 °C": {"ωB97M-V": [-39.8, -31.6, -25.8], "PBE0-D3(BJ)": [-38.0, -30.1, -24.5], "r²SCAN-D4": [-39.4, -31.3, -25.6], "ωB97M(2)": [-39.8, -31.6, -25.8], "CCSD(T)": [-40.2, -31.9, -26.1]}}}}, "simulated_growth": {"about": "Simulated every 25 °C. Growth is the metal's atoms a nm² in the last cycle, and counts from 0.15. It's unlimited, as in chemical vapour deposition, if it's over 30 or if a dose of the precursor by itself still deposits over a quarter as much after 200 to 1,900 s of it, on the shared steps, which lack any traps or routes that this cycle's add. That deposit may then still be changing, by tenfold or more. What one reactant deposits otherwise is named at about that share, and etching is a net loss of the metal. Such rates assume an endless supply of gas. Self-limited growth needn't be saturated, since the cycle may clear the residues that stop a reactant by itself. A window is where growth is self-limited, the metal's share of the deposit is within 9 at.% of the film's, the precursor doesn't go on depositing with its residues, and no foreign solid is named. One is named only if it's favoured at the end of every dose (in unlimited growth, of the precursor's), among the elements and the incomplete set of compounds, nearly all binary, that were calculated. The face also has to hold over one atom a nm² of each of its foreign elements, even if only in whole ligands, so a solid may be favoured within a window too. Of several, the one that gains most for each of its atoms is named, though another may be more stable. All four functionals put every checked deposition from a halide, a carbonyl or RuO4 too far uphill, by about half of its enthalpy's mean size, so a lack of growth, or etching, may be false even where they agree.", "doubt": "The precursor's carbon has no sink in the model's main runs, so any that stays shuts the face, and limits the growth by assumption. A lack of deposition by the precursor alone, or a window's upper end, is therefore no sign that it's stable. In the other limit, if its carbon can also become graphite with no barrier, which may be too easy, the precursor alone first goes on depositing at 75 °C in rev-vdW-DF2. Only bare C atoms and chains become graphite, so any other fragments can jam the face, and delay that by over 100 K.", "rev-vdW-DF2": {"outcomes": {"50 °C": "no growth of Ir", "75 to 150 °C": "unlimited growth", "175 to 375 °C": "unlimited growth, with solid C favoured", "400 to 650 °C": "unlimited growth"}, "°C": [100, 150, 200, 250, 300, 350, 400], "Ir in a cycle": [4.3, 88, 1800, 20000, 120000, 120000, 120000], "Ir from the precursor alone, with no sink for its carbon": [3.6, 88, 1800, 20000, 120000, 120000, 120000], "Ir from the precursor alone, if its residues can form solids, and its carbon graphite, with no barrier": [3.6, 88, 1800, 20000, 120000, 120000, 120000], "C left in broken ligands by its first dose": [0, 0, 0, 0, 0, 0, 0], "at_50_°C_where_the_cycles_give_no_growth": {"left_on_each_nm2": {"H*": 3.1, "Ir(CO)3*": 3.0, "CO*": 0.2}, "most_limiting_step": "CO* → CO(g), in the dose and purge of IrH(CO)4. Its barrier on the bare face is 2.18 eV. Made ten times faster both ways, it raises the growth a few cycles later from 0.055 to 0.22, the most of 5 tried that pile up no residue. Over the last 20 of 200 more cycles the mean growth is 0.22 with that haste, and 0.055 without."}}, "r²SCAN+rVV10": {"outcomes": {"50 to 75 °C": "no growth of Ir", "100 to 200 °C": "unlimited growth", "225 to 450 °C": "unlimited growth, with solid C favoured", "475 to 650 °C": "unlimited growth"}, "°C": [100, 150, 200, 250, 300, 350, 400], "Ir in a cycle": [2.7, 15, 310, 4200, 34000, 120000, 120000], "Ir from the precursor alone, with no sink for its carbon": [1.9, 15, 310, 4200, 34000, 120000, 120000], "Ir from the precursor alone, if its residues can form solids, and its carbon graphite, with no barrier": [1.9, 15, 310, 4200, 34000, 120000, 120000], "C left in broken ligands by its first dose": [0, 0, 0, 0, 0, 0, 0], "at_75_°C_where_the_cycles_give_no_growth": {"left_on_each_nm2": {"H*": 7.8, "Ir(CO)3*": 1.6, "IrH(CO)3*": 1.3, "CO*": 1.0}, "most_limiting_step": "CO* → CO(g), in the dose and purge of IrH(CO)4. Its barrier on the bare face is 2.43 eV. Made ten times faster both ways, it raises the growth a few cycles later from 0.077 to 0.47, the most of 5 tried that pile up no residue. Over the last 20 of 200 more cycles the mean growth is 0.47 with that haste, and 0.077 without."}}, "optB88-vdW": {"outcomes": {"50 °C": "no growth of Ir", "75 to 175 °C": "unlimited growth", "200 to 350 °C": "unlimited growth, with solid C favoured", "375 to 650 °C": "unlimited growth"}, "°C": [100, 150, 200, 250, 300, 350, 400], "Ir in a cycle": [6.7, 160, 3100, 32000, 130000, 120000, 120000], "Ir from the precursor alone, with no sink for its carbon": [6.0, 160, 3100, 32000, 130000, 120000, 120000], "Ir from the precursor alone, if its residues can form solids, and its carbon graphite, with no barrier": [6.0, 160, 3100, 32000, 130000, 120000, 120000], "C left in broken ligands by its first dose": [0, 0, 0, 0, 0, 0, 0], "at_50_°C_where_the_cycles_give_no_growth": {"left_on_each_nm2": {"Ir(CO)3*": 2.9, "H*": 1.2, "CO*": 0.23, "Ir(CO)2*": 0.19}, "most_limiting_step": "CO* → CO(g), in the dose and purge of IrH(CO)4. Its barrier on the bare face is 2.13 eV. Made ten times faster both ways, it raises the growth a few cycles later from 0.076 to 0.45, the most of 5 tried that pile up no residue. Over the last 20 of 200 more cycles the mean growth is 0.45 with that haste, and 0.076 without."}}, "RPBE": {"outcomes": {"50 °C": "self-limited growth", "75 to 650 °C": "unlimited growth"}, "°C": [100, 150, 200, 250, 300, 350, 400], "Ir in a cycle": [4.8, 110, 2100, 23000, 120000, 120000, 120000], "Ir from the precursor alone, with no sink for its carbon": [3.5, 110, 2100, 23000, 120000, 120000, 120000], "Ir from the precursor alone, if its residues can form solids, and its carbon graphite, with no barrier": [3.5, 110, 2100, 23000, 120000, 120000, 120000], "C left in broken ligands by its first dose": [0, 0, 0, 0, 0, 0, 0]}, "rev-vdW-DF2, if every adsorbate crowds every other": {"50 °C": "no growth of Ir", "75 to 650 °C": "unlimited growth"}}, "one_simulated_cycle": {"about": "Cycle 4 of rev-vdW-DF2's simulation at 75 °C, on each nm². Only the largest amounts are given.", "doses": [{"dose": "IrH(CO)4", "gases_given_off_less_taken_up": {"CO(g)": 4.4, "IrH(CO)4(g)": -1.1, "H2(g)": 0.67}, "left_after_its_purge": {"Ir(CO)3*": 2.4, "CO*": 2.0, "H*": 0.62, "Ir(CO)2*": 0.056}}, {"dose": "H2", "gases_given_off_less_taken_up": {"H2(g)": -0.12, "CO(g)": 0.0092}, "left_after_its_purge": {"CO*": 3.0, "Ir(CO)3*": 2.1, "H*": 0.86}}]}, "simulated_window_up_to_400_°C": {"rev-vdW-DF2": "none", "r²SCAN+rVV10": "none", "optB88-vdW": "none", "RPBE": "50 °C", "agreement": "The functionals disagree on whether there is one.", "rev-vdW-DF2, if every adsorbate crowds every other": "none", "what the precursor's own deposition leaves of each window if its carbon can also become graphite with no barrier": {"RPBE": "50 °C"}}}